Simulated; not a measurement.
{"material": "amorphous SiO₂/largely crystalline HfO₂ with an oxide layer of 75% Ta and 25% V", "family": "dipole layers between amorphous silica and largely crystalline hafnia", "design": {"dopant": "Ta", "codopant": "V", "share": 25}, "added_cations_1e14_per_cm2": {"Ta": 5.44, "V": 1.81}, "method": "Learned potentials made this structure. NEP89 quenched the two films, and PET-MAD relaxed them, and then, with every mass set to 25 u, melted the middle of the stack at 5000 K, held it at 3200 K for 4.5 ps, cooled it to 1400 K in 9 ps and then to 100 K, and relaxed it. r²SCAN at 500 eV (PAW, Γ point, dipole correction) then relaxed it for up to 12 steps, towards 0.12 eV/Å. Atoms tagged 0 stayed where the potentials put them, and those tagged 2 moved as one body. The undoped stacks' and crystalline oxides' values were calculated beforehand in the DFT code, with the same PAW files. A threshold shift is the vacuum step of a blank, which is the same stack with a layer of HfO₂, less this stack's.", "check_against_measurements": "This method missed its check: for six elements, differences between mean shifts were 0.32 V off, where 0.25 was allowed and predicting no change gives 0.44. That supports a large change's direction, and not its size. The other quantities are unchecked. No measured shift was compared for V.", "limits": "There is no silicon channel, gate metal or fixed charge, and the layer was put at the interface by hand. The potentials have no explicit long-range electrostatics. PET-MAD's energies favour large dipoles more than r²SCAN's do, so it probably exaggerates differences between layers. The slab's free faces can set its gap. The melt's height is fixed by an assumed volume for each oxide, which the added thickness mostly repeats.", "note": "This is one small glass. Its step scatters from glass to glass by 0.6 to 1.2 V, depending on the layer, so only the mean of many is a prediction. A state's shares are as the DFT code divides it among the atoms, and another division would give other shares.", "zero_of_the_shifts": "The blank only adds HfO₂ to HfO₂, which should shift nothing, yet its vacuum step lies 0.26 ± 0.05 V from that of the stack with no layer, for an unknown cause. So the zero of these shifts is unsure by about that much, and those from the blank were mostly more negative than the measured ones. This layer's mean shift is negative from the blank and positive from the stack with no layer, so the calculation doesn't show which way it moves a threshold.", "threshold_shift_of_all_cells_V": {"mean": -0.199, "standard_error": 0.051, "cells": 126, "mean_from_the_stack_with_no_layer": 0.058}, "r2SCAN": {"vacuum_step_hafnia_less_silica_eV": -1.853, "slab_gap_eV": 1.446, "highest_filled_state_shares": {"O": 0.93, "Si": 0.07, "Hf": 0.0, "Ta": 0.0, "V": 0.0}, "lowest_empty_state_shares": {"O": 0.27, "Si": 0.0, "Hf": 0.04, "Ta": 0.01, "V": 0.69}, "threshold_shift_V": 0.353, "largest_force_left_eV_per_angstrom": 0.058, "dopants": {"Ta": {"effective_coordination_number": 4.72, "oxygen_bond_angstrom": 1.924, "share_of_its_oxygens_on_Si": 0.28, "share_of_its_oxygens_on_Hf": 0.6}, "V": {"effective_coordination_number": 3.8, "oxygen_bond_angstrom": 1.705, "share_of_its_oxygens_on_Si": 0.25, "share_of_its_oxygens_on_Hf": 0.62}}, "Si_O_Si_bridges": 41, "oxygens_on_one_Si": 14, "O_O_bonds": 0}, "structure_from_the_learned_potentials": {"cell_angstrom": [10.5, 10.5, 30.0], "elements": "O Si O O O O Si O O O Si O O O Si O O Si O Si O Si O O O Si O Si Si O Si Si O O O O Si O O O O O Si O O O O O Si Si Si Si O O O O O O O O Si O O Si Si Si O O Si O Si O O Hf O Hf Hf Hf Hf O Hf O Hf Hf O O Hf O Hf O Hf O Hf O O Hf O O O Hf O Hf O O O O O O O O O O Hf O O O O O O O O O O O Hf Hf Hf O Hf O O Hf O O O O Hf O Hf O Hf O O O O O O Ta Ta V O O Ta O O O O Ta O O O O Ta Ta O V O O O O O O", "tags": "0101000010011010010001010111010000100011110111101101010110111110100100111122112212211212121122221111122122211221212221111222122111121211122221211111111111111111111111111111", "positions_angstrom": [[2.121, 7.28, 5.245], [6.431, 9.164, 9.845], [10.264, 1.556, 7.98], [6.075, 3.322, 12.666], [2.691, 8.242, 7.735], [8.355, 8.876, 6.8], [4.831, 10.38, 6.129], [0.05, 10.174, 6.02], [6.488, 1.35, 14.312], [6.27, 8.581, 8.368], [0.687, 0.964, 6.757], [10.016, 0.526, 10.738], [9.764, 8.053, 11.145], [10.127, 7.461, 5.616], [2.561, 8.396, 13.049], [0.096, 8.623, 8.032], [5.405, 4.219, 6.395], [4.939, 4.505, 9.799], [1.073, 3.748, 7.585], [0.381, 2.865, 8.739], [3.674, 9.359, 5.551], [9.786, 4.241, 11.093], [3.021, 3.514, 5.722], [7.121, 7.93, 10.702], [0.8, 4.905, 5.261], [7.1, 3.287, 11.418], [8.091, 7.183, 12.997], [5.414, 1.984, 13.298], [0.868, 6.426, 5.829], [6.236, 3.586, 10.066], [1.425, 3.586, 6.01], [3.498, 0.993, 8.352], [4.831, 1.484, 5.655], [4.603, 10.494, 7.721], [7.578, 10.343, 9.747], [6.742, 6.724, 6.638], [9.913, 8.779, 6.57], [4.023, 2.496, 7.954], [3.408, 0.76, 9.892], [0.082, 3.242, 12.104], [8.243, 4.42, 11.567], [0.053, 5.617, 11.193], [6.857, 8.356, 6.882], [3.716, 4.61, 10.687], [1.859, 9.217, 14.296], [1.369, 2.365, 9.905], [3.219, 8.436, 16.456], [1.055, 6.288, 7.448], [0.572, 7.112, 11.196], [8.292, 8.243, 11.751], [1.317, 7.613, 8.338], [10.162, 6.434, 16.438], [0.813, 2.128, 5.607], [9.743, 3.716, 9.546], [2.126, 0.716, 7.499], [5.03, 0.911, 12.193], [1.43, 7.374, 12.526], [6.137, 9.443, 5.886], [7.837, 1.86, 11.395], [1.483, 7.374, 9.899], [3.918, 0.095, 11.294], [10.336, 4.844, 16.164], [3.014, 5.202, 15.068], [5.452, 5.758, 7.008], [8.42, 0.41, 11.003], [3.242, 7.932, 6.217], [4.287, 6.706, 6.402], [5.097, 9.615, 10.548], [4.372, 2.923, 6.411], [5.309, 5.519, 8.615], [1.706, 8.842, 15.855], [0.874, 7.448, 16.031], [7.794, 9.797, 21.151], [7.203, 0.314, 15.718], [2.59, 3.405, 22.734], [4.34, 4.819, 23.22], [4.142, 6.117, 19.559], [9.532, 3.035, 20.681], [4.34, 10.066, 23.233], [6.094, 5.931, 22.939], [6.105, 3.852, 20.671], [9.589, 3.401, 22.738], [0.84, 4.816, 23.22], [2.742, 8.767, 20.644], [5.537, 3.43, 18.452], [2.59, 0.679, 22.937], [8.267, 5.932, 19.316], [4.339, 8.692, 24.705], [0.838, 5.55, 19.501], [7.836, 3.444, 24.692], [4.154, 6.762, 15.437], [7.722, 4.847, 17.417], [9.591, 2.15, 24.321], [2.589, 8.653, 22.75], [4.336, 3.447, 24.69], [0.841, 10.065, 23.233], [10.176, 1.344, 19.974], [9.133, 2.416, 15.197], [2.703, 4.546, 19.065], [9.217, 3.349, 16.934], [4.85, 2.198, 20.304], [7.842, 4.817, 23.223], [0.839, 6.251, 24.75], [9.932, 6.754, 20.431], [4.34, 1.008, 24.75], [6.087, 3.407, 22.736], [6.087, 8.654, 22.75], [9.724, 4.107, 18.937], [8.021, 4.711, 21.029], [0.84, 1.007, 24.751], [0.843, 3.445, 24.69], [3.78, 7.604, 13.752], [2.59, 7.398, 24.329], [4.37, 4.73, 21.06], [7.845, 6.251, 24.753], [9.59, 0.674, 22.942], [6.092, 0.679, 22.939], [7.566, 2.359, 20.181], [6.101, 6.482, 15.071], [7.678, 7.754, 19.73], [0.878, 9.533, 21.04], [9.591, 5.929, 22.935], [9.588, 8.65, 22.748], [4.34, 6.252, 24.749], [6.355, 1.414, 18.895], [7.838, 10.064, 23.235], [6.09, 2.155, 24.32], [4.639, 8.095, 18.827], [5.995, 8.704, 20.608], [6.105, 9.982, 18.953], [10.498, 1.778, 17.347], [2.591, 2.155, 24.319], [4.351, 9.925, 21.07], [2.589, 5.931, 22.934], [1.389, 2.494, 15.035], [4.661, 5.886, 17.369], [9.452, 8.739, 20.569], [7.84, 1.006, 24.755], [9.592, 7.397, 24.329], [0.84, 8.692, 24.705], [6.092, 7.4, 24.331], [4.431, 7.37, 21.094], [7.835, 8.691, 24.706], [7.491, 1.693, 17.274], [8.814, 6.986, 15.712], [7.107, 8.922, 14.713], [3.207, 3.008, 17.064], [2.971, 3.337, 15.288], [0.865, 1.58, 11.612], [5.939, 4.657, 17.233], [6.214, 5.598, 19.47], [2.56, 1.139, 12.084], [10.44, 1.043, 15.149], [3.077, 9.299, 11.866], [5.494, 9.877, 16.392], [9.987, 9.524, 18.766], [9.977, 6.514, 18.044], [0.682, 0.434, 18.603], [2.463, 9.799, 18.754], [2.048, 1.726, 19.408], [0.629, 4.392, 21.059], [5.659, 3.922, 15.85], [4.33, 9.674, 17.826], [3.474, 2.72, 18.993], [4.106, 2.428, 14.159], [7.519, 7.365, 14.615], [1.144, 10.236, 16.492], [4.37, 1.093, 18.081], [2.216, 7.01, 19.695], [8.188, 9.808, 12.207], [0.11, 0.801, 13.357], [9.112, 10.285, 15.598]]}, "structure_after_r2SCAN": {"cell_angstrom": [10.5, 10.5, 30.0], "elements": "O Si O O O O Si O O O Si O O O Si O O Si O Si O Si O O O Si O Si Si O Si Si O O O O Si O O O O O Si O O O O O Si Si Si Si O O O O O O O O Si O O Si Si Si O O Si O Si O O Hf O Hf Hf Hf Hf O Hf O Hf Hf O O Hf O Hf O Hf O Hf O O Hf O O O Hf O Hf O O O O O O O O O O Hf O O O O O O O O O O O Hf Hf Hf O Hf O O Hf O O O O Hf O Hf O Hf O O O O O O Ta Ta V O O Ta O O O O Ta O O O O Ta Ta O V O O O O O O", "tags": "0101000010011010010001010111010000100011110111101101010110111110100100111122112212211212121122221111122122211221212221111222122111121211122221211111111111111111111111111111", "positions_angstrom": [[2.121, 7.28, 5.245], [6.48, 9.148, 9.851], [10.264, 1.556, 7.98], [6.138, 3.32, 12.721], [2.691, 8.242, 7.735], [8.355, 8.876, 6.8], [4.831, 10.38, 6.129], [0.05, 10.174, 6.02], [6.637, 1.352, 14.358], [6.27, 8.581, 8.368], [0.687, 0.964, 6.757], [10.042, 0.502, 10.841], [9.816, 8.047, 11.322], [10.127, 7.461, 5.616], [2.657, 8.383, 13.157], [0.096, 8.623, 8.032], [5.405, 4.219, 6.395], [4.937, 4.522, 9.812], [1.073, 3.748, 7.585], [0.381, 2.865, 8.739], [3.674, 9.359, 5.551], [9.819, 4.254, 11.117], [3.021, 3.514, 5.722], [7.193, 7.923, 10.715], [0.8, 4.905, 5.261], [7.125, 3.305, 11.441], [8.052, 7.245, 13.111], [5.511, 1.975, 13.38], [0.868, 6.426, 5.829], [6.242, 3.625, 10.111], [1.425, 3.586, 6.01], [3.498, 0.993, 8.352], [4.831, 1.484, 5.655], [4.603, 10.494, 7.721], [7.641, 10.317, 9.756], [6.742, 6.724, 6.638], [9.913, 8.779, 6.57], [4.023, 2.496, 7.954], [3.449, 0.727, 9.902], [0.084, 3.231, 12.125], [8.275, 4.433, 11.588], [0.113, 5.616, 11.258], [6.857, 8.356, 6.882], [3.685, 4.578, 10.662], [1.94, 9.176, 14.424], [1.36, 2.332, 9.911], [3.399, 8.553, 16.595], [1.055, 6.288, 7.448], [0.633, 7.115, 11.26], [8.308, 8.254, 11.823], [1.317, 7.613, 8.338], [10.296, 6.528, 16.638], [0.813, 2.128, 5.607], [9.776, 3.741, 9.565], [2.126, 0.716, 7.499], [5.067, 0.93, 12.27], [1.549, 7.373, 12.56], [6.137, 9.443, 5.886], [7.849, 1.87, 11.37], [1.461, 7.4, 9.913], [3.981, 0.105, 11.332], [10.472, 4.931, 16.404], [3.145, 5.243, 15.304], [5.452, 5.758, 7.008], [8.433, 0.408, 11.033], [3.242, 7.932, 6.217], [4.287, 6.706, 6.402], [5.176, 9.632, 10.595], [4.372, 2.923, 6.411], [5.309, 5.519, 8.615], [1.858, 8.915, 16.014], [1.056, 7.516, 16.296], [7.941, 9.908, 21.391], [7.373, 0.455, 15.856], [2.732, 3.513, 22.977], [4.483, 4.928, 23.463], [4.279, 6.23, 19.8], [9.666, 3.151, 20.912], [4.482, 10.175, 23.476], [6.237, 6.04, 23.183], [6.241, 3.95, 20.915], [9.731, 3.51, 22.981], [0.982, 4.925, 23.463], [2.884, 8.882, 20.868], [5.64, 3.544, 18.626], [2.732, 0.788, 23.18], [8.386, 6.034, 19.526], [4.481, 8.801, 24.948], [0.958, 5.66, 19.722], [7.978, 3.552, 24.936], [4.275, 6.824, 15.612], [7.826, 4.933, 17.607], [9.733, 2.259, 24.565], [2.732, 8.762, 22.993], [4.479, 3.556, 24.934], [0.984, 10.173, 23.476], [10.325, 1.471, 20.188], [9.298, 2.518, 15.384], [2.836, 4.66, 19.28], [9.345, 3.425, 17.142], [5.005, 2.312, 20.496], [7.984, 4.925, 23.466], [0.982, 6.36, 24.994], [10.06, 6.862, 20.642], [4.483, 1.116, 24.993], [6.23, 3.515, 22.979], [6.23, 8.763, 22.993], [9.843, 4.213, 19.163], [8.155, 4.818, 21.27], [0.983, 1.115, 24.995], [0.985, 3.554, 24.934], [3.854, 7.581, 13.903], [2.733, 7.506, 24.572], [4.51, 4.839, 21.297], [7.988, 6.359, 24.997], [9.732, 0.782, 23.185], [6.235, 0.788, 23.183], [7.701, 2.486, 20.358], [6.239, 6.601, 15.298], [7.803, 7.85, 19.986], [1.018, 9.635, 21.281], [9.734, 6.038, 23.179], [9.731, 8.759, 22.992], [4.482, 6.361, 24.992], [6.49, 1.538, 19.069], [7.981, 10.173, 23.478], [6.233, 2.263, 24.564], [4.754, 8.224, 19.077], [6.142, 8.836, 20.847], [6.244, 10.106, 19.193], [10.634, 1.862, 17.554], [2.733, 2.264, 24.562], [4.486, 10.037, 21.316], [2.731, 6.04, 23.178], [1.574, 2.555, 15.224], [4.8, 6.035, 17.592], [9.592, 8.841, 20.807], [7.983, 1.114, 24.998], [9.734, 7.506, 24.572], [0.983, 8.801, 24.948], [6.234, 7.508, 24.574], [4.592, 7.479, 21.327], [7.978, 8.8, 24.95], [7.612, 1.837, 17.433], [9.001, 7.075, 15.807], [7.278, 9.026, 14.904], [3.314, 3.06, 17.286], [3.171, 3.379, 15.485], [0.902, 1.59, 11.637], [6.042, 4.776, 17.43], [6.346, 5.676, 19.68], [2.604, 1.147, 12.084], [10.608, 1.142, 15.29], [3.204, 9.313, 12.009], [5.71, 10.024, 16.632], [10.131, 9.634, 18.998], [10.05, 6.631, 18.237], [0.822, 0.543, 18.814], [2.596, 9.891, 18.956], [2.189, 1.822, 19.646], [0.761, 4.513, 21.284], [5.654, 4.054, 16.048], [4.488, 9.776, 18.023], [3.598, 2.833, 19.205], [4.268, 2.414, 14.342], [7.65, 7.461, 14.772], [1.318, 10.326, 16.632], [4.498, 1.179, 18.307], [2.35, 7.106, 19.966], [8.173, 9.824, 12.246], [0.24, 0.893, 13.503], [9.268, 10.394, 15.779]]}, "run_times": ["melt and quench of 2 cells with the learned potential PET-MAD, 64 runs (172 atoms): 2,149 to 5,078 s each on 4 vCPUs (AMD EPYC, Intel Xeon).", "r²SCAN relaxation, 128 runs (172 atoms): 144 to 738 s each on 16 vCPUs (AMD EPYC, Intel Xeon).", "HSE06 single point, 4 runs (172 atoms): 580 to 1,245 s each on 16 vCPUs (AMD EPYC, Intel Xeon)."]}